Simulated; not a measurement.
{"material": "amorphous ZrSiO₄", "defect": "electrons trapped by the film itself, singly and as a closed-shell pair", "method": "These results are calculated by density functional theory, in the hybrid HSE06 unless a key names another functional. The film is modelled by 6 periodic cells, with no surface, which were chosen from 8 for a low energy, a wide gap and few dangling bonds. First the learned potential PET-MAD-S 1.6 quenched them from the melt at about 70 K/ps, with springs to keep hot anions from pairing. r²SCAN then aged each by keeping whichever of over 100 local disturbances lowered it, and r²SCAN+rVV10 relaxed it to zero stress. Plain r²SCAN then relaxed its atoms once more. Each site is one cell, with the deepest trap that was found in it at each charge. A pair can lie elsewhere than a single carrier, or switch several bonds, so U needn't be one trap's. Our plane-wave PAW DFT code relaxed each charge at fixed volume and spin, first in r²SCAN (500 eV) from distorted starts and from the neighbouring charges' structures, and then in HSE06 (450 eV) from the best of those, at Γ. Spin–orbit coupling and zero-point motion are left out. Charged cells have Kumagai and Oba's correction, and vertical levels that of Gake et al., both in our own code, with the film's dielectric constants from perturbation theory in r²SCAN, at Γ in one to three of its cells.", "known_error": "In our tests, mostly on vacancies, H and main-group guests in oxides and nitrides, a site's thermodynamic level in HSE06 moved by 0.05 eV in VASP at the same structures (root mean square), by 0.2 in a cell four times as large, and by 0.2 with 60% more starts, which moved a mean of six sites by 0.1. Most hardly moved, and a few by 1 eV or more. Those starts moved HSE06's vertical levels by 0.4 eV, and formation energies in both HSE06 and r²SCAN by 0.2, apart from two sites in Si₃N₄. Where we compared them, HSE06's gaps of such cells lay from about 1.5 eV under measured ones (SiO₂ and AlN) to about 1 over (Nb₂O₅), so whether a level near an edge is in a real film's gap isn't settled.", "check_against_measurements": "In HSE06, eleven vertical levels in amorphous oxides were 0.9 eV from measured absorption, photoemission and detrapping energies (root mean square), which misses our bar of 0.6, though an absorption also has the attraction that these leave out. The error in a change was 1.2 eV, against 2.1 for predicting none. HSE06's thermodynamic levels in two silicate glasses failed against redox potentials in melts: under 80% of pairs were in order, and changes were worse than predicting none. A melt compensates each charge and these cells don't, and the errors follow the defect's charge, by about 1 eV for each unit.", "definitions": "A level is the Fermi level at which two relaxed charges are equal in energy, whatever barrier lies between them. A vertical level keeps the atoms of its first charge, and has no attraction between electron and hole. Each method's edges are its own highest filled and lowest empty levels of the same cell with nothing added. They can be tail states, and they and the film's own traps can lie on the miscoordinated atoms that a fast quench leaves. U is the level at which a charge gains an electron less that at which it loses one. A carrier counts as spread if under about half of it lies in a sphere of 15 atoms' volume. So small a cell can't hold a shallow, hydrogen-like state. A state with no unpaired electron is spin-restricted. Each method has its own state of each charge, which is the lowest that it found, except that one with a spread carrier has to be 0.7 eV lower to count. Charges that weren't tried can be lower, as the film itself can trap further carriers. A bond is any contact within 0.45 Å of the covalent radii's sum that no third atom bridges at over 80°.", "charges_tried": ["0", "−1", "−2"], "sites": 6, "levels": [{"charges": "0/−1", "above_valence_edge_in_hse06_ev": {"mean": 5.01, "standard_deviation": 0.16, "sites": 6}, "below_conduction_edge_in_hse06_ev": {"mean": 0.56, "standard_deviation": 0.06, "sites": 6}, "above_valence_edge_by_site_in_hse06_ev": [5.14, 4.95, 5.13, 4.72, 4.99, 5.12], "above_valence_edge_in_r2scan_ev": {"mean": 4.13, "standard_deviation": 0.18, "sites": 6}}, {"charges": "−1/−2", "above_valence_edge_in_hse06_ev": {"mean": 5.19, "standard_deviation": 0.47, "sites": 6}, "below_conduction_edge_in_hse06_ev": {"mean": 0.38, "standard_deviation": 0.45, "sites": 6}, "above_valence_edge_by_site_in_hse06_ev": [5.14, 4.96, 5.69, 4.91, 5.81, 4.63], "above_valence_edge_in_r2scan_ev": {"mean": 4.35, "standard_deviation": 0.39, "sites": 6}, "notes_on_hse06": ["At 2 of the 6 sites it lies above the conduction edge, so charge −2 is at best metastable."]}, {"charges": "0/−2", "above_valence_edge_in_hse06_ev": {"mean": 5.1, "standard_deviation": 0.26, "sites": 6}, "below_conduction_edge_in_hse06_ev": {"mean": 0.47, "standard_deviation": 0.23, "sites": 6}, "above_valence_edge_by_site_in_hse06_ev": [5.14, 4.96, 5.41, 4.81, 5.4, 4.87], "above_valence_edge_in_r2scan_ev": {"mean": 4.24, "standard_deviation": 0.24, "sites": 6}}], "vertical_levels": [{"from_charge": "−1", "to_charge": "0", "above_valence_edge_in_hse06_ev": {"mean": 3.73, "standard_deviation": 0.25, "sites": 6}, "below_conduction_edge_in_hse06_ev": {"mean": 1.84, "standard_deviation": 0.16, "sites": 6}, "above_valence_edge_by_site_in_hse06_ev": [3.71, 3.65, 3.95, 3.31, 4.0, 3.78]}, {"from_charge": "−1", "to_charge": "−2", "above_valence_edge_in_hse06_ev": {"mean": 6.1, "standard_deviation": 0.32, "sites": 3}, "below_conduction_edge_in_hse06_ev": {"mean": -0.62, "standard_deviation": 0.19, "sites": 3}, "above_valence_edge_by_site_in_hse06_ev": [null, 6.04, 6.45, 5.82, null, null], "notes_on_hse06": ["At 3 of the 6 sites there is no value, as a carrier lay away from the defect, the orbital nearest the gap wasn't the defect's, the changed state wasn't found on it, or a calculation failed. The mean leaves such sites out.", "At 3 of the 6 sites it lies within the conduction band."]}, {"from_charge": "−2", "to_charge": "−1", "above_valence_edge_in_hse06_ev": {"mean": 3.93, "standard_deviation": 0.82, "sites": 6}, "below_conduction_edge_in_hse06_ev": {"mean": 1.64, "standard_deviation": 0.84, "sites": 6}, "above_valence_edge_by_site_in_hse06_ev": [4.06, 3.97, 4.74, 3.74, 4.63, 2.45]}], "u_by_charge_in_hse06_ev": {"−1": {"mean": 0.18, "standard_deviation": 0.46, "sites": 6}}, "states_in_hse06": [{"charge": "0", "sites_where_it_is_the_lowest_of_the_charges_tried_somewhere_in_the_gap": 6, "sites_by_unpaired_electrons": {"0": 6}}, {"charge": "−1", "sites_by_where_its_carriers_lie": {"bound": 6}, "sites_where_it_is_the_lowest_of_the_charges_tried_somewhere_in_the_gap": 4, "sites_by_unpaired_electrons": {"1": 6}, "sites_by_element_with_most_spin": {"Zr": 6}}, {"charge": "−2", "sites_by_where_its_carriers_lie": {"bound": 6}, "sites_where_it_is_the_lowest_of_the_charges_tried_somewhere_in_the_gap": 4, "sites_by_unpaired_electrons": {"0": 6}}], "film": {"cells": 6, "atoms_in_a_cell": {"O": 72, "Si": 18, "Zr": 18}, "atoms_of_all_its_cells_by_number_of_bonds_in_r2scan": {"O": {"2": 202, "3": 216, "4": 14}, "Si": {"4": 105, "5": 3}, "Zr": {"5": 14, "6": 57, "7": 35, "8": 2}}, "density_in_r2scan_rvv10_g_per_cm3": 3.78, "static_dielectric_constant_in_r2scan": 10.42, "electronic_dielectric_constant_in_r2scan": 3.32, "gap_in_hse06_ev": 5.57, "gap_in_r2scan_ev": 4.33}, "run_times": ["a batch of r²SCAN relaxations in our DFT code, 57 runs (108 atoms): 10 to 491 s each on 16 vCPUs (AMD EPYC).", "a batch of HSE06 relaxations in our DFT code, 25 runs (108 atoms): 42 to 1,702 s each on 16 vCPUs (AMD EPYC).", "a batch of HSE06 single points in our DFT code, 6 runs (108 atoms): 82 to 157 s each on 16 vCPUs (AMD EPYC)."]}